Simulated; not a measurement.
{"material": "amorphous Sn₇₇Si₂₃ oxide", "family": "amorphous oxide semiconductors", "design": {"base": "Sn", "second": "Si", "second_percent": 23, "third": null, "third_percent": 0, "fourth": null, "fourth_percent": 0}, "nominal_atomic_percent": {"O": 66.67, "Si": 7.67, "Sn": 25.67}, "method": "The learned potential PET-MAD-S 1.6 cooled 6 melts of about 102 atoms (starting temperature 3200 to 3900 K) at 70 to 86 K/ps, with its pressure corrected to DFT's, to 45% of their starting temperature, and then to 300 K in a few ps. r²SCAN+rVV10 then relaxed each glass's atoms and volume at 0 K. Springs kept the hot anions from pairing. So fast a quench leaves more disorder than a real glass has, and the composition may really crystallise or unmix. VASP then calculated the cells in r²SCAN+rVV10 at one k-point, without spin. A cell counts as relaxed if no force is over 0.15 eV/Å. A learned potential proposes how the ions follow a strain or a field, and directions in which it slides are pinned. That can leave one cell's modulus a fifth too high. The moduli are Voigt's averages, an upper bound. Neighbours are counted within 1.32 times the cation's usual distance to its three nearest anions, and their means are over the cations. The mean bond length averages each kind of bond's median. The formation energy is from the elements' crystals and molecules, whose runs had their own cutoff and k-meshes, with no correction. The electrons' responses are plain r²SCAN's. ε∞ is from our DFT code, by perturbation theory on a 3×3×3 mesh, with the cells as VASP had relaxed them. The ions' part of κ is VASP's, with Born charges from a finite field at one k-point. The spectrum is VASP's, of independent electrons on a 3×3×3 mesh, with the empty bands raised by HSE06's shift. Tauc's line is fitted where α is 30,000 to 200,000 per cm, and no gap is given where it ends well below the cells' lowest transitions. The index is at 633 nm, from our DFT code's ε∞, with that spectrum's dispersion.", "check_against_measurements": {"summary": "Against measurements on dense films and bulk glasses of oxides and oxynitrides, this method's mean error, and its root-mean-square error in a change, were: density 1% low and 5% (45 cases); Young's modulus 18% low and 21% (29 cases); index 1% high and 3% (34 cases); dielectric constant κ 3% low and 37% (76 cases); Tauc gap 13% low and 23% (31 cases, and 1 with no value). Over amorphous materials of all sorts, they were 1% high and 2% for 50 bond lengths, and 1% high and 13% for 53 coordination numbers. No formation energy or thermal conductivity was compared. Those cases had ε∞ from VASP's finite field at one k-point, so the index and κ with our DFT code's ε∞ haven't been compared with measurements.", "properties": {"density": {"bar": "met", "least_change_taken_as_resolved": "12%"}, "Young's modulus": {"bar": "missed, with an error in a change of 21% (23% among films), against a bar of 11% and 64% for predicting no change", "least_change_taken_as_resolved": "26%"}, "refractive index": {"bar": "missed, with an error in a change of 4.1% among films, against a bar of 3.5% and 19% for predicting no change", "least_change_taken_as_resolved": "7%"}, "dielectric constant κ": {"bar": "missed, with an error in a change of 37% (45% among films), against a bar of 15% and 90% for predicting no change", "least_change_taken_as_resolved": "57%"}, "mean bond length": {"bar": "missed, with an error in a change of 2.7% among films, against a bar of 2% and 22% for predicting no change", "least_change_taken_as_resolved": "4%"}, "mean coordination number": {"bar": "missed, with an error in a change of 13% (15% among films), against a bar of 10% and 69% for predicting no change", "least_change_taken_as_resolved": "17%"}}}, "density_g_per_cm3": {"mean": 5.482, "standard_error": 0.07, "cells": 6}, "youngs_modulus_gpa": {"mean": 102.78, "standard_error": 4.688, "cells": 6}, "refractive_index": {"mean": 1.965, "standard_error": 0.013, "cells": 4}, "static_dielectric_constant": {"mean": 12.352, "standard_error": 0.834, "cells": 3}, "tauc_gap_ev": {"mean": 2.696, "standard_error": 0.027, "cells": 4}, "mean_coordination": {"mean": 5.384, "standard_error": 0.032, "cells": 6}, "mean_bond_length_angstrom": {"mean": 1.989, "standard_error": 0.003, "cells": 6}, "formation_energy_ev_per_atom": {"mean": -1.963, "standard_error": 0.008, "cells": 6}, "reuss_lower_bound_on_youngs_modulus_gpa": 92.666, "neighbours": {"O": {"Si": {"number": 0.473, "median_distance_angstrom": 1.633}, "Sn": {"number": 2.219, "median_distance_angstrom": 2.065}}, "Si": {"O": {"number": 4.085, "median_distance_angstrom": 1.633}}, "Sn": {"O": {"number": 5.776, "median_distance_angstrom": 2.065}}}, "spectrum": {"note": "Near and below the gap it includes the defect states that so fast a quench leaves.", "photon_energy_ev": [1.7, 2.2, 2.7, 3.2, 3.7, 4.2, 4.7, 5.2, 5.7], "epsilon_2": [0.0, 0.0, 0.018, 0.116, 0.353, 0.663, 0.902, 1.161, 1.396]}, "notes_on_the_results": {"remarks": ["Cell 4 gave no ions' response. That needs the Born charges from VASP's finite field. Its Born charges missed their sum rule by over 0.1 e an atom, as a stalled run's can, and it is left out.", "HSE06's highest filled and lowest empty levels at Γ, which may be a defect's, lie 2.39, 2.52, 2.78, 2.53 eV apart in the cells. It puts the six levels on each side of the gap 1.14 eV further apart, on average, than r²SCAN does.", "Tauc's line is fitted to the cells' mean r²SCAN spectrum of independent electrons, raised by that much, where α is 30,000 to 200,000 cm⁻¹. α first reaches 10,000 cm⁻¹ at 3.25 eV and 100,000 cm⁻¹ at 4.70 eV.", "The cells' own indices are 1.957, 1.967, 1.999, 1.935, and those cells' mean density is 5.501 g/cm³."]}, "run_times": ["r²SCAN response to a field in our DFT code, 4 runs (99 to 102 atoms): 28 to 37 s each on one H100."]}